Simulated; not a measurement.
{"formula": "MgScInI6", "space_group": "P312", "property": "effective masses", "method": {"name": "r²SCAN+rVV10 without spin–orbit coupling or phonons, as the bare bands' conductivity masses, averaged over each edge's carriers at 300 K", "program": "The DFT code and BoltzTraP2 26.3.1", "known_error": "In our tests against HSE06 with spin–orbit coupling, r²SCAN's mean masses were 8% off for the electrons of 12 semiconductors and 13% off for the holes of nine, which were mostly too light."}, "notes": ["A carrier's mass is the harmonic mean over directions.", "The distance to the next band is the least at one k-point, among the states within 0.1 eV of the edge.", "Spin–orbit coupling on its heavy atoms can change the masses markedly.", "The remaining notes are on the crystal's structure and ground state.", "The gap of a halide in r²SCAN+rVV10 is typically 25 to 35% too narrow, by our tests."], "structure": {"cell": {"a": 7.458, "c": 7.325}, "sites": [["Mg", "1a", 0, 0, 0], ["Sc", "1c", "1/3", "2/3", 0], ["In", "1f", "2/3", "1/3", 0.5], ["I", "6l", 0.035, 0.3358, 0.2288]], "relaxed_in": "r²SCAN+rVV10", "starting_structure": "a calculated one from the Alexandria database"}, "values": {"electron_mass_mₑ": 2.9, "electron_masses_by_direction_mₑ": {"in the ab plane": 3.1, "along c": 2.6}, "electron_density_of_states_mass_mₑ": 4.7, "effective_density_of_conduction_states_at_300_K_per_cm3": 2.6e+20, "conduction_bottom_at": "L", "distance_to_the_next_conduction_band_eV": 0.05, "hole_mass_mₑ": 0.64, "hole_masses_by_direction_mₑ": {"in the ab plane": 0.8, "along c": 0.46}, "hole_density_of_states_mass_mₑ": 0.63, "effective_density_of_valence_states_at_300_K_per_cm3": 1.3e+19, "valence_top_at": "A", "distance_to_the_next_valence_band_eV": 1.02}, "ground_state": {"method": "r²SCAN+rVV10", "program": "dft", "energy_above_hull_meV_per_atom": 47, "magnetic_order": "none"}, "run_times": {"this_property": ["r²SCAN+rVV10 single point with band energies (9 atoms, 36 k-points, bands at 24 k-points): 44 s on 4 vCPUs (Intel Xeon).", "r²SCAN+rVV10 single point with band energies, 4 runs (9 atoms, 36 k-points): from 28 s (bands at 153 k-points) to 41 s (bands at 320 k-points) on 16 vCPUs (Intel Xeon), summing to 2.1 min.", "BoltzTraP2, band interpolation and Boltzmann transport (9 atoms, 4 bands, 393 irreducible k-points): 5 s on 4 vCPUs (AMD EPYC).", "Together these used 37 vCPU-minutes."]}}